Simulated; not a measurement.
{"material": "amorphous Ge₇Se₆₂Te₃₁", "family": "infrared chalcogenide glasses", "design": {"base": "Se", "second": "Te", "second_percent": 31, "third": "Ge", "third_percent": 7, "fourth": null, "fourth_percent": 0}, "nominal_atomic_percent": {"Ge": 7.0, "Se": 62.0, "Te": 31.0}, "method": "One cell of this glass. A learned potential (a NEP) made a melt of about 100 atoms at 1400 K. The DFT code then cooled it on r²SCAN+rVV10's own forces, from 1200 to 300 K at 14 K/ps under 0.3 GPa, at Γ, with large-core PAW datasets, a cutoff of 300 eV, a smearing of 0.15 eV, steps of 10 fs and a loose convergence of the electrons. It then relaxed the atoms and the volume at 0 K, with its usual datasets. One cell's values scatter about the glass's. The load was chosen to bring six trial glasses near their measured densities when a learned potential cooled them. So fast a quench leaves more disorder than a real glass has, and the composition may really crystallise or unmix. The DFT code calculated the cells in r²SCAN+rVV10 at Γ, without spin. A cell counts as relaxed if no force is over 0.15 eV/Å. A learned potential proposes how the ions follow a strain or a field, and directions in which it slides are pinned. That can leave one cell's modulus a fifth too high. The moduli are Voigt's averages, an upper bound. Neighbours are counted within 0.4 Å of the sum of their covalent radii but not across four-membered rings, and their means are over the atoms. The mean bond length averages each kind of bond's median. The formation energy is from the elements' crystals, in the same build and at the same cutoff but on their own k-meshes, with no correction. The electrons' responses are plain r²SCAN's. ε∞ and the Born charges are by perturbation theory, on a shifted 2×2×2 mesh. The spectrum is the DFT code's, of independent electrons on a 2×2×2 mesh, with the empty bands raised by HSE06's shift. Tauc's line is fitted where α is 100,000 to 400,000 per cm. The index is at 1550 nm, from that spectrum alone. The index leaves out the defects' absorption, below the Tauc gap or under 0.25 eV in r²SCAN. From that cut up to the foot of the range of Tauc's fit, or to 0.2 eV above the cut if that is higher, ε₂ is capped by a curve of Tauc's form, (1 − cut/E)², which is scaled to meet the spectrum there, so that ε₂ falls to zero with no step. That shape is a choice. The cut, and the share of ε₂ that the cap keeps, are the whole glass's. A nearly gapless cell's index can be a fifth from the others'. In plain r²SCAN this cell's gap is 0.74 eV at Γ, but 0.69 eV on the spectrum's mesh, so a gap at Γ overstates its band gap.", "check_against_measurements": "None of these values has been checked against measurements.", "atoms_in_the_cell": {"Ge": 7, "Se": 62, "Te": 31}, "density_g_per_cm3": 4.725, "youngs_modulus_gpa": null, "mean_coordination": 2.14, "mean_bond_length_angstrom": 2.486, "formation_energy_ev_per_atom": 0.029, "static_dielectric_constant": 13.557, "refractive_index": 3.051, "tauc_gap_ev": 1.099, "bulk_modulus_gpa": null, "shear_modulus_gpa": null, "electronic_dielectric_constant": 9.366, "hse06_gap_between_levels_at_gamma_ev": 1.129, "failures": [], "structure_relaxed_by_dft": {"cubic_cell_side_angstrom": 14.872, "positions_angstrom": {"Ge": [[1.843, 9.545, 0.312], [14.664, 0.266, 6.159], [11.083, 8.245, 8.683], [6.624, 14.711, 4.889], [6.884, 12.122, 11.329], [4.281, 10.51, 10.84], [4.412, 8.651, 1.909]], "Se": [[13.065, 0.351, 4.367], [13.019, 10.91, 12.984], [5.026, 6.382, 2.335], [2.977, 6.761, 12.151], [0.201, 7.959, 14.549], [3.976, 4.84, 13.034], [12.938, 9.365, 9.474], [9.517, 7.143, 13.594], [13.692, 3.775, 5.886], [4.266, 9.13, 8.898], [12.692, 12.444, 1.479], [13.236, 4.789, 14.732], [7.632, 9.478, 6.847], [4.669, 12.862, 10.701], [1.67, 12.068, 4.914], [6.761, 7.86, 5.293], [10.312, 0.319, 0.815], [2.956, 5.55, 1.549], [8.688, 2.044, 8.091], [6.352, 9.833, 11.793], [0.906, 2.161, 14.461], [0.659, 4.553, 14.524], [0.781, 13.577, 11.631], [3.015, 2.246, 10.77], [1.174, 11.82, 14.694], [1.054, 11.524, 10.46], [12.621, 4.77, 12.42], [14.441, 2.152, 7.585], [12.436, 0.897, 11.755], [14.06, 13.303, 7.583], [1.566, 6.36, 8.607], [5.868, 14.273, 7.052], [6.331, 0.81, 11.803], [1.983, 0.434, 5.228], [0.06, 10.388, 5.224], [5.728, 11.583, 0.844], [8.957, 8.091, 9.81], [5.074, 1.831, 9.871], [6.597, 13.601, 1.596], [5.001, 14.295, 3.208], [9.057, 1.209, 13.944], [9.423, 1.308, 10.242], [8.647, 13.617, 4.208], [6.283, 9.998, 2.575], [6.968, 2.207, 5.152], [0.159, 12.52, 1.832], [14.028, 7.618, 2.441], [9.74, 3.392, 3.247], [11.977, 8.462, 1.698], [2.301, 9.381, 2.648], [5.755, 6.197, 9.882], [4.082, 8.982, 14.456], [2.203, 10.103, 11.932], [9.764, 13.762, 6.307], [1.948, 4.725, 3.558], [12.509, 1.112, 0.492], [8.184, 12.428, 9.346], [10.373, 7.126, 4.608], [7.991, 13.055, 13.212], [8.346, 3.391, 14.612], [1.107, 6.071, 10.908], [13.289, 14.608, 13.618]], "Te": [[6.456, 4.883, 11.865], [4.784, 2.225, 0.165], [7.449, 2.805, 2.081], [11.575, 10.686, 2.915], [10.456, 5.595, 2.299], [13.962, 8.656, 12.222], [2.527, 12.222, 7.32], [4.62, 3.164, 4.542], [8.297, 7.538, 2.0], [10.567, 1.296, 6.552], [1.818, 8.924, 8.168], [10.206, 13.759, 10.07], [4.777, 6.805, 6.46], [13.971, 2.897, 11.364], [4.551, 0.006, 13.337], [12.916, 11.874, 5.772], [9.018, 10.825, 13.899], [10.788, 10.429, 11.844], [5.574, 4.572, 7.829], [5.189, 11.834, 6.846], [7.125, 6.594, 14.531], [11.765, 5.769, 8.063], [1.373, 0.446, 9.855], [1.504, 6.706, 5.127], [2.459, 1.553, 1.505], [13.611, 6.918, 4.953], [10.167, 9.645, 6.592], [14.028, 2.608, 3.642], [2.915, 2.489, 6.554], [9.623, 5.489, 6.396], [9.697, 6.151, 11.29]]}}, "notes_on_the_results": {"why_null": "Values of youngs_modulus_gpa, bulk_modulus_gpa and shear_modulus_gpa that aren't known to be sound are left out."}, "run_times": ["melt and quench on a learned NEP in LAMMPS, and an anneal on PET-MAD-S 1.6, of which only 4 hot melts are used here, 6 runs (100 atoms): 1,064 to 1,256 s each on 4 vCPUs (AMD EPYC).", "r²SCAN+rVV10 dynamics in the DFT code, for one of a quench's four stages, 16 runs (100 atoms): 177 to 236 s each on one H100.", "r²SCAN+rVV10 relaxation, 4 runs (100 atoms): 186 to 434 s each on 8 vCPUs (Intel Xeon).", "r²SCAN optical spectrum and HSE06 levels in the DFT code, 4 runs (100 atoms): 143 to 198 s each on 16 vCPUs (AMD EPYC, Intel Xeon).", "r²SCAN+rVV10 elastic constants in the DFT code, with the ions' moves proposed by the learned potential PET-MAD-S 1.6, 4 runs (100 atoms): 246 to 490 s each on 16 vCPUs (AMD EPYC, Intel Xeon).", "r²SCAN response to a field in the DFT code, 4 runs (100 atoms): 22 to 32 s each on one H100.", "r²SCAN+rVV10 force constants in the DFT code, along moves proposed by the learned potential PET-MAD-S 1.6, 4 runs (100 atoms): 143 to 357 s each on 16 vCPUs (AMD EPYC, Intel Xeon)."]}